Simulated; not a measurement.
{"material": "Al₃Sc(111) on ZrO₂-ended BaZrO₃(001) (cubic perovskite structure)", "family": "metal films on ceramics with which they would react", "design": {"metal": "Al3Sc(111)", "substrate": "BaZrO3(001):ZrO2"}, "interface": "Al₃Sc(111) on ZrO₂-ended BaZrO₃(001) (cubic perovskite structure)", "metal_structure": "L1₂", "model": "A clean film on a clean face, at 0 K. It is strained to a common cell with at least six of its atoms to a layer, and never to a smaller one or a multiple of that, even where the two lattices match, so it usually meets the face at many different sites. The work of adhesion is the work to part them, or twice the metal's surface energy if that is less. The contact angle follows from it by the Young–Dupré equation.", "method": "r²SCAN+rVV10 with PAW at 450 eV, in the DFT code. The learned potential PET-MAD searched for the face's reconstruction and the film's placing, and DFT relaxed the lowest that it found, with the ceramic's lower half held and the film's outer layers rigid. There is no dipole correction. Each material's crystal and surface energy, and an insulator's band edges, were calculated once beforehand, and aren't among this design's timed runs.", "check_against_measurements": {"summary": "This method failed its check. On 45 pairs that would react, changes in the work of adhesion were 1.3 J/m² from those of liquid drops, mostly read at second hand, where 0.45 was allowed and predicting none gives 0.94. Under half of the large changes had the right sign. The drops' works were divided by 0.78, for temperature. A real drop lies on the products of its reaction, while this film lies on the unreacted crystal. The angle was not scored, and the height and any barrier are unchecked.", "properties": {}}, "warnings": ["A barrier below about 1 eV may be no barrier at all, since r²SCAN's Fermi level stops near its own conduction edge, which lies up to 0.8 eV below HSE06's.", "The film is perfectly ordered, and none of its elements is let gather at a face. Its contact angle is only formal."], "work_of_adhesion_J_per_m2": 1.16, "work_to_part_J_per_m2": 1.16, "work_to_part_before_sides_relax_J_per_m2": 2.02, "work_to_part_by_PET_MAD_J_per_m2": 0.91, "given_back_as_sides_relax_J_per_m2": {"film": 0.29, "ceramic": 0.58}, "contact_angle_degrees": 103, "metal_surface_energy_J_per_m2": 1.5, "ceramic_surface_energy_mean_of_both_faces_J_per_m2": 1.36, "first_layer_above_highest_ceramic_atom_angstrom": 2.24, "first_layer_to_nearest_ceramic_atom": {"Al–Ba": {"least_angstrom": 4.53, "mean_angstrom": 5.05, "film_atoms": 9, "film_atoms_near_the_least": 2, "near_means_within_angstrom": 0.35}, "Al–O": {"least_angstrom": 1.88, "mean_angstrom": 3.08, "film_atoms": 9, "film_atoms_near_the_least": 2, "near_means_within_angstrom": 0.35}, "Al–Zr": {"least_angstrom": 2.9, "mean_angstrom": 3.22, "film_atoms": 9, "film_atoms_near_the_least": 7, "near_means_within_angstrom": 0.35}, "Sc–Ba": {"least_angstrom": 4.6, "mean_angstrom": 4.85, "film_atoms": 3, "film_atoms_near_the_least": 1, "near_means_within_angstrom": 0.35}, "Sc–O": {"least_angstrom": 2.15, "mean_angstrom": 2.21, "film_atoms": 3, "film_atoms_near_the_least": 3, "near_means_within_angstrom": 0.35}, "Sc–Zr": {"least_angstrom": 3.12, "mean_angstrom": 3.18, "film_atoms": 3, "film_atoms_near_the_least": 3, "near_means_within_angstrom": 0.35}}, "in_the_top_angstrom_of_a_cell_of_the_bare_face": "2 O and 1 Zr", "area_angstrom2": 87.9, "film_principal_strains": [0.0279, -0.0109], "angle_as_laid_between_film_shortest_in_plane_bond_and_face_shortest_repeat_degrees": 14.0, "k_mesh": [4, 2, 1], "electron_barrier_with_HSE06_edges_eV": 0.95, "ceramic_HSE06_gap_on_its_mesh_eV": 4.71, "barrier_range_over_the_middle_atoms_eV": 0.52, "barrier_definition": "The bulk's HSE06 conduction edge, lined up on the electrostatic potential at the slab's middle atoms, less the slab's r²SCAN+rVV10 Fermi level. The range is the span of those atoms' line-ups. That span is between single sites of a thin, relaxed slab, and isn't the mean's error. In 173 test designs the innermost atoms alone moved the mean by at most about 0.25 eV.", "bulk_HSE06_and_r2SCAN_edges_seconds_on_16_CPUs": 10, "crystals": ["Al₃Sc is indexed in Pm-3m, with a = 4.079 Å, as DFT relaxed it. It started from the Materials Project's entry mp-2121, which PET-MAD relaxed first."], "structure_relaxed_by_PET_MAD": {"cell_angstrom": [[4.193, 4.193, 0.0], [-12.58, 8.387, 0.0], [0.0, 0.0, 27.097]], "elements": ["Ba", "Ba", "Ba", "Ba", "Ba", "O", "O", "O", "O", "O", "Zr", "Zr", "Zr", "Zr", "Zr", "O", "O", "O", "O", "O", "O", "O", "O", "O", "O", "Ba", "Ba", "Ba", "Ba", "Ba", "O", "O", "O", "O", "O", "Zr", "Zr", "Zr", "Zr", "Zr", "O", "O", "O", "O", "O", "O", "O", "O", "O", "O", "Al", "Al", "Al", "Al", "Al", "Al", "Al", "Al", "Al", "Sc", "Sc", "Sc", "Al", "Al", "Al", "Al", "Al", "Al", "Al", "Al", "Al", "Sc", "Sc", "Sc", "Al", "Al", "Al", "Al", "Al", "Al", "Al", "Al", "Al", "Sc", "Sc", "Sc", "Al", "Al", "Al", "Al", "Al", "Al", "Al", "Al", "Al", "Sc", "Sc", "Sc"], "positions_angstrom": [[-8.388, 8.383, 5.616], [-4.195, 4.19, 5.616], [-4.195, 8.383, 5.616], [-8.388, 12.576, 5.616], [-0.001, 4.19, 5.616], [-6.288, 10.487, 5.5], [-2.095, 6.294, 5.5], [-6.288, 6.294, 5.5], [2.098, 2.1, 5.5], [-2.095, 2.1, 5.5], [-6.29, 10.483, 7.541], [-2.097, 6.29, 7.541], [-6.29, 6.29, 7.541], [2.097, 2.097, 7.541], [-2.097, 2.097, 7.541], [-8.387, 10.483, 7.541], [-4.193, 6.29, 7.541], [-8.387, 6.29, 7.541], [-0.0, 2.097, 7.541], [0.0, 6.29, 7.541], [-6.29, 8.387, 7.541], [-2.097, 4.193, 7.541], [-6.29, 4.193, 7.541], [-10.483, 8.387, 7.541], [2.097, 4.193, 7.541], [-8.396, 8.369, 9.68], [-4.186, 4.225, 9.695], [-4.21, 8.326, 9.723], [0.042, -0.057, 9.663], [-0.069, 4.267, 9.701], [-6.44, 10.639, 9.754], [-2.122, 6.141, 9.839], [-6.121, 6.312, 9.68], [2.313, 1.911, 9.705], [-2.295, 2.305, 9.691], [-6.262, 10.397, 11.8], [-2.062, 6.418, 11.929], [-6.402, 6.264, 11.7], [-10.58, 10.547, 11.689], [-2.007, 2.003, 11.675], [-8.409, 10.649, 12.138], [-4.247, 6.595, 12.127], [-8.41, 6.263, 11.448], [0.011, 2.12, 11.298], [0.096, 6.215, 12.126], [-6.375, 8.405, 11.53], [-1.979, 4.192, 12.152], [-6.171, 4.209, 11.492], [-10.486, 8.47, 12.146], [2.114, 4.202, 11.338], [2.483, 8.109, 14.013], [-4.275, 14.878, 14.029], [-2.794, 9.54, 14.604], [5.398, 7.242, 14.515], [-5.595, 10.082, 14.683], [-0.201, 8.656, 14.681], [3.309, 5.289, 14.475], [-3.447, 12.196, 14.542], [2.071, 10.924, 14.8], [0.461, 5.915, 14.312], [-6.37, 12.801, 14.258], [-0.56, 11.508, 14.146], [-0.534, 7.068, 16.905], [5.023, 5.686, 16.768], [-1.944, 12.663, 16.818], [2.216, 6.365, 16.812], [-4.746, 13.389, 16.779], [-3.385, 7.814, 16.871], [4.313, 8.446, 16.803], [-6.856, 11.287, 16.827], [-1.253, 9.922, 16.846], [1.545, 9.165, 16.927], [2.939, 3.583, 16.854], [-4.066, 10.611, 17.0], [1.743, 4.781, 19.242], [-5.246, 11.77, 19.242], [0.345, 10.372, 19.242], [3.141, 9.673, 19.242], [-8.041, 12.468, 19.242], [-2.45, 11.071, 19.242], [1.044, 7.576, 19.242], [-5.945, 14.565, 19.242], [-4.547, 8.974, 19.242], [3.84, 6.877, 19.242], [-3.149, 13.866, 19.242], [-1.752, 8.275, 19.242], [2.675, 8.042, 21.597], [-4.314, 15.031, 21.597], [-2.916, 9.44, 21.597], [5.47, 7.343, 21.597], [-5.712, 10.139, 21.597], [-0.121, 8.741, 21.597], [3.374, 5.247, 21.597], [-3.615, 12.236, 21.597], [1.976, 10.838, 21.597], [0.578, 5.946, 21.597], [-6.411, 12.934, 21.597], [-0.82, 11.537, 21.597]]}, "structure_relaxed_by_DFT": {"cell_angstrom": [[4.193, 4.193, 0.0], [-12.58, 8.387, 0.0], [0.0, 0.0, 27.097]], "elements": ["Ba", "Ba", "Ba", "Ba", "Ba", "O", "O", "O", "O", "O", "Zr", "Zr", "Zr", "Zr", "Zr", "O", "O", "O", "O", "O", "O", "O", "O", "O", "O", "Ba", "Ba", "Ba", "Ba", "Ba", "O", "O", "O", "O", "O", "Zr", "Zr", "Zr", "Zr", "Zr", "O", "O", "O", "O", "O", "O", "O", "O", "O", "O", "Al", "Al", "Al", "Al", "Al", "Al", "Al", "Al", "Al", "Sc", "Sc", "Sc", "Al", "Al", "Al", "Al", "Al", "Al", "Al", "Al", "Al", "Sc", "Sc", "Sc", "Al", "Al", "Al", "Al", "Al", "Al", "Al", "Al", "Al", "Sc", "Sc", "Sc", "Al", "Al", "Al", "Al", "Al", "Al", "Al", "Al", "Al", "Sc", "Sc", "Sc"], "positions_angstrom": [[-8.388, 8.383, 5.616], [-4.195, 4.19, 5.616], [-4.195, 8.383, 5.616], [-8.388, 12.576, 5.616], [-0.001, 4.19, 5.616], [-6.288, 10.487, 5.5], [-2.095, 6.294, 5.5], [-6.288, 6.294, 5.5], [2.098, 2.1, 5.5], [-2.095, 2.1, 5.5], [-6.29, 10.483, 7.541], [-2.097, 6.29, 7.541], [-6.29, 6.29, 7.541], [2.097, 2.097, 7.541], [-2.097, 2.097, 7.541], [-8.387, 10.483, 7.541], [-4.193, 6.29, 7.541], [-8.387, 6.29, 7.541], [0.0, 2.097, 7.541], [0.0, 6.29, 7.541], [-6.29, 8.387, 7.541], [-2.097, 4.193, 7.541], [-6.29, 4.193, 7.541], [-10.483, 8.387, 7.541], [2.097, 4.193, 7.541], [-8.382, 8.391, 9.681], [-4.183, 4.24, 9.702], [-4.198, 8.334, 9.731], [0.038, -0.066, 9.668], [-0.1, 4.268, 9.713], [-6.443, 10.658, 9.729], [-2.135, 6.148, 9.819], [-6.095, 6.314, 9.661], [2.312, 1.882, 9.69], [-2.321, 2.32, 9.675], [-6.244, 10.437, 11.764], [-2.052, 6.427, 11.896], [-6.383, 6.289, 11.678], [-10.589, 10.533, 11.668], [-2.041, 1.997, 11.642], [-8.41, 10.628, 12.091], [-4.251, 6.586, 12.16], [-8.398, 6.299, 11.418], [-0.016, 2.095, 11.28], [0.069, 6.223, 12.094], [-6.34, 8.423, 11.484], [-2.01, 4.194, 12.093], [-6.174, 4.218, 11.455], [-10.51, 8.461, 12.135], [2.084, 4.19, 11.302], [2.491, 8.163, 13.936], [-4.304, 14.874, 13.969], [-2.836, 9.495, 14.561], [5.376, 7.266, 14.492], [-5.673, 10.049, 14.652], [-0.213, 8.642, 14.648], [3.322, 5.348, 14.467], [-3.496, 12.185, 14.534], [2.081, 10.951, 14.775], [0.483, 5.935, 14.345], [-6.393, 12.808, 14.274], [-0.59, 11.474, 14.165], [-0.523, 7.048, 16.906], [5.046, 5.679, 16.784], [-1.946, 12.637, 16.821], [2.249, 6.36, 16.825], [-4.728, 13.36, 16.806], [-3.365, 7.784, 16.877], [4.346, 8.436, 16.84], [-6.85, 11.259, 16.832], [-1.26, 9.868, 16.844], [1.555, 9.143, 16.87], [2.965, 3.569, 16.788], [-4.064, 10.58, 16.961], [1.769, 4.744, 19.231], [-5.22, 11.733, 19.231], [0.371, 10.335, 19.231], [3.167, 9.636, 19.231], [-8.015, 12.432, 19.231], [-2.424, 11.034, 19.231], [1.07, 7.54, 19.231], [-5.919, 14.528, 19.231], [-4.521, 8.937, 19.231], [3.866, 6.841, 19.231], [-3.123, 13.83, 19.231], [-1.726, 8.238, 19.231], [2.701, 8.006, 21.586], [-4.288, 14.994, 21.586], [-2.89, 9.403, 21.586], [5.496, 7.307, 21.586], [-5.686, 10.102, 21.586], [-0.095, 8.704, 21.586], [3.4, 5.21, 21.586], [-3.589, 12.199, 21.586], [2.002, 10.801, 21.586], [0.604, 5.909, 21.586], [-6.385, 12.898, 21.586], [-0.794, 11.5, 21.586]]}, "notes_on_the_results": {"warnings": ["The ceramic's top, from which the height is taken, is at its highest O, and 0.44 Å above the bare face's. Of the atoms in its outer 1 Å, 5 of 10 O have risen by 0.38 to 0.45 Å, 1 of 5 Zr has risen by 0.22 Å and 5 of 10 O have sunk by 0.23 to 0.43 Å. The rest have kept their heights within 0.1 Å.", "By PET-MAD's energies of known phases, these two would react, by 0.08 eV an atom. This is their contact before any new phase has grown."]}, "run_times": ["search of a film's placings with PET-MAD (98 atoms): 83 s on 16 vCPUs (AMD EPYC).", "r²SCAN+rVV10 relaxation of a slab, 5 runs (48 to 98 atoms): 35 to 397 s each on 16 vCPUs (AMD EPYC, Intel Xeon).", "r²SCAN+rVV10 levels of a slab (98 atoms): 55 s on 16 vCPUs (Intel Xeon)."]}